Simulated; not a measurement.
{"formula": "Fe2SnBr8", "space_group": "C2/m", "property": "magnetic ordering temperature, exchange couplings and magnons", "method": {"name": "r²SCAN+U+rVV10 (U = 2.5 eV on Fe) fit to collinear orders' energies, with a classical Monte Carlo", "program": "The DFT code and UppASD 6.0.2", "known_error": "On oxides and fluorides with a U it was mostly too low, and came within a quarter of the measured ordering temperature for 7 of 9 in our first test but only 1 of 11 in a second, where it gave 0.1 to 2 times the measured one, and it was far too high for a ferromagnetic iodide."}, "notes": ["The couplings are from the energies of collinear orders, with the relaxed crystal held. 19 runs were made, in cells of up to 22 atoms. The k-meshes have 18 to 30 points.", "The magnons are from linear spin-wave theory without anisotropy.", "The Curie–Weiss temperature is much rougher than an ordering temperature, and can have the wrong sign where couplings compete.", "A coupling's neighbours are the number of such pairs that an atom of its first site has, on average.", "With the same couplings, quantum spins S would have mean-field and Curie–Weiss temperatures (S + 1)/S times as large as these classical ones.", "With a U the couplings and magnons may still be too strong. Classical spins order too low, which can hide that in the temperature.", "The values leave out spin–orbit coupling.", "The remaining notes are on the crystal's structure and ground state.", "In our tests on five chlorides and bromides, the gap in r²SCAN with a U was up to 1.5 eV too narrow.", "r²SCAN+U+rVV10 can choose the wrong magnetic order, or give one to a crystal that really has none."], "caution": "Some of these results are doubtful; see the notes after them.", "values": {"neel_temperature_K": 27, "mean_field_temperature_K": 57, "curie_weiss_temperature_K": -116, "model_keeps_the_order": true, "magnon_bandwidth_meV": 6.0, "fastest_magnon_speed_km_per_s": 3.1, "slowest_magnon_speed_km_per_s": 1.9, "mean_spins_with_what_they_induce_μB": {"Fe": 5.0}, "chief_couplings": [{"pair": "Fe–Fe", "distance_Å": 4.76, "neighbours": 2, "spins": "opposed", "J_meV": -1.46}, {"pair": "Fe–Fe", "distance_Å": 5.23, "neighbours": 1, "spins": "opposed", "J_meV": -5.69}, {"pair": "Fe–Fe", "distance_Å": 6.39, "neighbours": 2, "spins": "opposed", "J_meV": -3.38}, {"pair": "Fe–Fe", "distance_Å": 6.65, "neighbours": 2, "spins": "parallel", "J_meV": -1.61}, {"pair": "Fe–Fe", "distance_Å": 7.52, "neighbours": 1, "spins": "opposed", "J_meV": -7.06}, {"pair": "Fe–Fe", "distance_Å": 7.89, "neighbours": 2, "spins": "parallel", "J_meV": -0.41}, {"pair": "Fe–Fe", "distance_Å": 7.99, "neighbours": 4, "spins": "parallel", "J_meV": -0.9}]}, "structure": {"cell": {"a": 13.889, "b": 7.886, "c": 6.655, "beta": 96.85}, "sites": [["Fe", "4i", 0.185, 0, 0.6314], ["Sn", "2a", 0, 0, 0], ["Br", "4i", 0.182, 0, 0.2743], ["Br", "4i", 0.3458, 0, 0.7662], ["Br", "8j", 0.0961, 0.2342, 0.7418]], "relaxed_in": "r²SCAN+U+rVV10 (U = 2.5 eV on Fe)", "starting_structure": "a calculated one, made by putting other elements into a structure from the Materials Project or the Crystallography Open Database and relaxing it with the learned potential PET-OMat"}, "ground_state": {"method": "r²SCAN+U+rVV10", "program": "dft", "energy_above_hull_meV_per_atom": 137, "magnetic_order": "antiferromagnetic"}, "notes_on_the_results": {"notes": ["They are fitted to E = −Σ J e·e over pairs of unit vectors, so a positive J favours parallel spins. There are 7 couplings, out to 8.0 Å, which take in those of longer bonds. The fit misses the energies by 0.15 meV per spin, where those energies span 23 meV per spin.", "All of one atom's couplings add up to: Fe +14.8 meV. In such a sum each counts as positive where it favours this order. In the model, parallel spins lie 22 meV per spin above this order, with the structure held.", "In the model this order is stable against every small turn, so no spiral, canting or other order lies lower.", "Couplings that oppose this order cancel 34% of those that favour it. The Monte Carlo's figure is sensitive to errors in that share."]}, "run_times": {"this_property": ["r²SCAN+U+rVV10 single point, 2 runs (11 atoms, 30 k-points, spin-polarised): 19 to 33 s each on 4 vCPUs (Intel Xeon).", "r²SCAN+U+rVV10 single point, 17 runs (22 atoms, 18 k-points, spin-polarised): 8 to 20 s each on 16 vCPUs, summing to 3.6 min.", "UppASD, classical Heisenberg Monte Carlo temperature scan with the model's ground state and spin waves (2 spins and 14 couplings per cell, supercells of some thousands of spins): 20 s on 16 vCPUs (AMD EPYC).", "Together these used 66 vCPU-minutes."]}}